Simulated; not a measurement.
{"formula": "NiPS3", "space_group": "C2/m", "property": "the paramagnet's gap, local moment and mass enhancement, from its frontier d bands alone", "method": {"name": "DMFT on the frontier bands, starting from the crystal as relaxed in r²SCAN+rVV10", "program": "w2dynamics 1.1.5; Quantum ESPRESSO 7.5; our DFT code; TRIQS 4.0.2", "settings": {"bands": "r2scan", "kelvin": 600}, "run_in": "r²SCAN+DMFT on the frontier bands at 600 K", "by_quantity": ["band gap: r²SCAN+DMFT on the frontier bands at 600 K, paramagnetic"], "in_general": "Dynamical mean-field theory, by quantum Monte Carlo without magnetic order, on only the r²SCAN d bands at the Fermi level, which must stand apart. U and J come from the constrained RPA, raised by 15% (PBEsol's by 30%) where only some d orbitals count. Only density–density terms are kept. Correlations between atoms, spin–orbit coupling and other bands, which may narrow a gap, are left out. Quantum ESPRESSO gives the bands, our DFT code U and J, w2dynamics the impurity's solution, and TRIQS the lattice sums. Our own scripts choose the bands, run the loop, fit the self-energy, and derive gaps, masses and γ.", "caveats": ["The gap is found from a self-energy that is continued from imaginary frequencies, so gaps that differ by under about 0.4 eV may differ only by noise.", "Whether and by how much the calculated U and J are raised was chosen here to suit measured gaps and heat capacities, perhaps including this crystal's."]}, "values": {"paramagnet's_state_by_DMFT_on_the_frontier_bands_(insulator_semimetal_bad_metal_damped_metal_or_Fermi_liquid)": "insulator", "paramagnet's_gap_by_DMFT_on_the_frontier_bands_in_eV": 2.0, "gap_clear_of_the_other_bands_in_DMFT_on_the_frontier_bands": true, "mass_enhancement_by_DMFT_on_the_frontier_bands": null, "electronic_heat_capacity_coefficient_γ_by_DMFT_on_the_frontier_bands_per_formula_unit_in_mJ/(mol_K²)": null, "paramagnet's_lasting_local_moment_along_one_axis_by_DMFT_on_the_frontier_bands_in_μB": 2.0, "instantaneous_local_moment_along_one_axis_by_DMFT_on_the_frontier_bands_in_μB": 1.98}, "structure": {"cell": {"a": 5.806, "b": 10.053, "c": 6.628, "beta": 106.88}, "sites": [["Ni", "4g", 0, 0.1666, 0], ["P", "4i", 0.4424, 0, 0.8295], ["S", "4i", 0.2384, 0, 0.241], ["S", "8j", 0.2516, 0.3287, 0.2403]], "relaxed_in": "r²SCAN+rVV10", "starting_structure": "a calculated one from the Materials Project"}, "notes_on_the_results": {"notes": ["DMFT of the paramagnet at 600 K, by w2dynamics and TRIQS on Ni's eg bands alone, which in Quantum ESPRESSO's r²SCAN (with PBEsol's pseudopotentials, remade without their model core charges) without spin are 1.15 eV wide and hold 2 electrons in two orbitals on each Ni. The constrained RPA, by our DFT code, gives 2.1 and 0.32 eV, which are raised by 15% to U = 2.4 and J = 0.37 eV, since it screens too much. That raise was chosen to suit known oxides, and near a Mott transition it decides whether there is a gap. Our DFT code gives the width as 1.19 eV, but the results rest on Quantum ESPRESSO's.", "The paramagnet is an insulator, with a gap of 2.0 eV, where the bands have none. That counts these bands alone. In r²SCAN the nearest others lie 1.0 eV below the Fermi level and 1.8 eV above it, which is outside the gap if it opens evenly about that level.", "The number of electrons on each Ni fluctuates by ±0.16. Electrons in each orbital, lowest level first: 1.00; 1.00. The bands have 1.01 and 0.99.", "Its moment is 1.98 μB at any instant, as a root mean square along one axis, and 1.97 μB of that lasts rather than being screened. The states peak at roughly −1.2 and +1.3 eV from the middle of the gap. The gap is found from a self-energy that is continued from imaginary frequencies, so gaps that differ by under about 0.4 eV may differ only by noise."], "on_the_method": {"caveats": ["The paramagnet is an insulator, with a gap of 2.0 eV, where the bands have none. That counts these bands alone."]}}, "run_times": {"this_calculation": ["Quantum ESPRESSO, r²SCAN ground state and orbital-projected bands (10 atoms): 14 min on 16 vCPUs (AMD EPYC)."]}}